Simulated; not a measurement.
{"formula": "La3ScGa2", "space_group": "Ibam", "property": "magnetic moments under pressure", "method": {"name": "r²SCAN, from cells of slightly less and more volume with the shape and atoms relaxed, at 0 K", "program": "dft", "known_error": "In our tests of r²SCAN on three strongly magnetic metals, the net moment's fall with pressure was within 12% of the measured one in two of them, but three times too small in YFe₂, and in 29 crystals whose d ln m/d ln V was 1 or more, another meta-GGA found no magnetic order in half, and typically differed by a factor of two in the rest."}, "caution": "The crystal's structure or ground state is in some doubt; see the notes after the results.", "values": {"log_moment_slope_with_log_volume": 0.94, "hydrostatic_bulk_modulus_GPa": 45.2}, "structure": {"cell": {"a": 6.616, "b": 16.095, "c": 6.526}, "sites": [["La", "4a", 0, 0, 0.25], ["La", "8j", 0.2407, 0.3185, 0], ["Sc", "4b", 0.5, 0, 0.25], ["Ga", "8j", 0.2259, 0.6232, 0]], "relaxed_in": "r²SCAN", "starting_structure": "a calculated one from the Alexandria database"}, "ground_state": {"method": "r²SCAN", "program": "dft", "energy_above_hull_meV_per_atom": 54, "magnetic_order": "ferromagnetic"}, "notes_on_the_results": {"notes": ["With 2% less and more volume (steps of 0.02 in ln V), and the shape and atoms relaxed, in the same magnetic order, the pressure changes by +0.93 and −0.87 GPa, which is a bulk modulus of 45.2 GPa. Each 1% of volume changes a by 0.43%, b by 0.23% and c by 0.34%.", "The integral of the spin density's size, which is 0.44 μB per atom, changes by −2.23% when squeezed and by +1.55% when stretched, so d ln m/d ln V is 0.94. The net moment changes by −0.036 and +0.019 μB per formula unit.", "The remaining notes are on the crystal's structure and ground state.", "DFT often gives a metal weak moments that the real one lacks, so this one's may not be real."]}, "run_times": {"this_property": ["r²SCAN relaxation in a fixed cell, 8 runs (12 atoms, 243 k-points, spin-polarised): from 24 s (2 steps) to 2.5 min (3 steps) on 16 vCPUs, summing to 12 min."]}}